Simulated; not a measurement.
{"formula": "Ba2YHfO6", "space_group": "Fm-3m", "property": "electric field gradients and quadrupole couplings", "method": {"name": "r²SCAN", "program": "dft", "known_error": "In our tests on 74 crystals, none a known magnet or with a U, 83 quadrupole couplings lay typically 10% from the measured ones, but small ones can be far off, and in four salts with nearly degenerate d orbitals Fe's Mössbauer splittings were mostly 1.6 to 3 times too large."}, "notes": ["The gradients are for atoms at rest. Vzz is the tensor's principal value of largest size. A coupling is the size of eQVzz/h, for the isotope's tabulated quadrupole moment Q (Stone, IAEA, INDC(NDS)-0833, 2021).", "Spin–orbit coupling is left out, which can move the gradients at and beside Hf. In our tests it moved some heavy elements' by next to nothing, and Bi's in Bi₂Se₃ by over half.", "The gradients are those of the magnetic state, whose order, uneven filling of the orbitals or slight distortion can give a site a gradient or an asymmetry that the structure's symmetry forbids. Where it makes a site's atoms differ, the largest is given. An NQR line leaves out the hyperfine field of that order, which would split it.", "The remaining notes are on the crystal's structure and ground state.", "r²SCAN can give a metal moments that are too large, or that the real one lacks, and can choose the wrong order."], "caution": "The crystal's structure or ground state is in some doubt; see the notes after the results.", "structure": {"cell": {"a": 8.597}, "sites": [["Ba", "8c", 0.25, 0.25, 0.25], ["Y", "4a", 0, 0, 0], ["Hf", "4b", 0.5, 0.5, 0.5], ["O", "24e", 0.2589, 0, 0]], "relaxed_in": "r²SCAN", "starting_structure": "a calculated one from the Alexandria database"}, "values": {"sites": {"Ba": {"Vzz_1e21_V_per_m2": 0.0}, "Y": {"Vzz_1e21_V_per_m2": 0.0}, "Hf": {"Vzz_1e21_V_per_m2": 0.0}, "O": {"Vzz_1e21_V_per_m2": -3.92, "asymmetry": 0.0, "Vzz_axis": "along ⟨100⟩ (along its bonds to Hf and Y)", "isotope": "17O", "quadrupole_coupling_size_MHz": 2.43, "highest_NQR_line_MHz": 0.728}}}, "ground_state": {"method": "r²SCAN", "program": "dft", "energy_above_hull_meV_per_atom": 88, "magnetic_order": "ferromagnetic"}, "notes_on_the_results": {"notes": ["Among the atoms of O, Vzz lies along 3 different directions.", "By Löwdin's projections, O's p orbital along the axis of Vzz holds 1.69 electrons, and the two across it 1.63 each on average. These counts move charge from anions to cations, so they compare only between sites with like neighbours, and to about 0.03 electron. In our tests an imbalance of under 0.2 electron followed the gradient poorly.", "The remaining notes are on the crystal's structure and ground state.", "The crystal's carriers and moments are those of holes in its anions' p bands. A functional without exact exchange spreads such holes too far, and so can a hybrid on the same symmetric structure. A real crystal would probably trap them, on single anions or in bonds between two, and not be a magnetic metal."]}, "run_times": {"this_property": ["r²SCAN single point with electric field gradients, 2 runs (10 atoms, spin-polarised): 16 s (11×11×11 k-mesh) and 27 s (14×14×14 k-mesh) on 16 vCPUs (AMD EPYC).", "r²SCAN single point (10 atoms, 8×8×8 k-mesh, spin-polarised): 33 s on 4 vCPUs (AMD EPYC).", "Together these used 14 vCPU-minutes."]}}